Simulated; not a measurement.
{"formula": "SrLaCuSi3", "space_group": "Fmmm", "property": "Bader charges", "method": {"name": "r²SCAN, with Bader's analysis of the density", "program": "our DFT code", "known_error": "In our tests on over 100 crystals, our DFT code's and VASP's mean charges of an element differed by 0.01 e in the median, and by about 0.3 e at most, in perchlorates, where our DFT code's match a calculation with all the electrons."}, "notes": ["A Bader charge is not an oxidation state: in a salt it's usually smaller, and in an alloy it also counts how the atoms share the space.", "Our own script averages the atoms' charges, and gives any maximum of the density on a bond between two like atoms of a non-metal or metalloid to those atoms.", "Electrons between the atoms, as in an electride, count as an atom's unless the density has a maximum there."], "structure": {"cell": {"a": 8.169, "b": 9.062, "c": 14.191}, "sites": [["Sr", "8f", 0.25, 0.25, 0.25], ["La", "8h", 0, 0.2423, 0], ["Cu", "8i", 0, 0, 0.333], ["Si", "8i", 0, 0, 0.1668], ["Si", "16n", 0.2447, 0, 0.4167]], "relaxed_in": "r²SCAN", "starting_structure": "a calculated one from the Open Quantum Materials Database"}, "values": {"mean_charges_e": {"Sr": 1.35, "La": 1.45, "Cu": -0.54, "Si": -0.75}, "mean_basin_volumes_Å3": {"Sr": 18.7, "La": 23.4, "Cu": 19.3, "Si": 23.3}}, "ground_state": {"method": "r²SCAN", "program": "our DFT code", "energy_above_hull_meV_per_atom": 10, "magnetic_order": "none"}, "run_times": {"this_property": ["Our DFT code, r²SCAN single point with Bader charges (12 atoms, 360 k-points): 17 s on 16 vCPUs (AMD EPYC)."]}}